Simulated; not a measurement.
{"formula": "La3Ir2Ga2", "space_group": "Pbcm", "property": "plasma frequency and Fermi velocity", "method": {"name": "r²SCAN", "program": "The DFT code and BoltzTraP2 26.3.1", "known_error": "In our tests on 28 metals, its plasma frequencies missed the measured ones by 13% in the median and were mostly too high, most of all in the magnets Fe and FeSn, at 1.7 and 2.6 times the measured."}, "notes": ["BoltzTraP2 interpolated the bands from 1020 irreducible k-points. The sums over the Fermi surface are at 300 K, without spin–orbit coupling. The plasma frequency is Drude's, unscreened. All electrons are taken to have one mean free path λ, which isn't calculated. Correlations that make electrons heavier are left out."], "structure": {"cell": {"a": 5.822, "b": 8.202, "c": 13.813}, "sites": [["La", "4d", 0.1266, 0.2418, 0.25], ["La", "8e", 0.3483, 0.6012, 0.0966], ["Ir", "8e", 0.1434, 0.5298, 0.5904], ["Ga", "4c", 0.1202, 0.25, 0], ["Ga", "4d", 0.3609, 0.896, 0.25]], "relaxed_in": "r²SCAN", "starting_structure": "a calculated one from the Alexandria database"}, "values": {"plasma_frequency_eV": 1.91, "rms_fermi_velocity_1e5_m_per_s": 2.61, "resistivity_times_mean_free_path_1e-16_ohm_m2": 38.7, "lowest_plasma_frequency_eV": 1.47, "highest_plasma_frequency_eV": 2.45, "resistivity_times_mean_free_path_along_best_axis_1e-16_ohm_m2": 24.8, "resistivity_times_mean_free_path_along_worst_axis_1e-16_ohm_m2": 54.2}, "ground_state": {"method": "r²SCAN", "program": "dft", "energy_above_hull_meV_per_atom": 0, "magnetic_order": "none"}, "notes_on_the_results": {"notes": ["The plasma frequency is 2.45 eV along b, 1.66 along c and 1.47 along a, with a root mean square of 1.91. On their own k-mesh, these sums have 0.48 states per eV and atom at the Fermi level.", "The resistivity times λ is 24.8 × 10⁻¹⁶ Ω m² along b, 53.3 along c and 54.2 along a, with a harmonic mean of 38.7."]}, "run_times": {"this_property": ["r²SCAN single point with band energies, 10 runs (28 atoms, 105 k-points): from 71 s (bands at 30 k-points) to 5.4 min (bands at 320 k-points) on 16 vCPUs, summing to 32 min.", "BoltzTraP2, band interpolation and Boltzmann transport, 5 runs (28 atoms, 12 bands): from 3 s (30 irreducible k-points) to 8 s (1,020 irreducible k-points) on 4 vCPUs (AMD EPYC), summing to 21 s.", "Together these used 8.6 vCPU-hours."]}}